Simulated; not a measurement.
{"material": "amorphous SiO₂/largely crystalline HfO₂ with an oxide layer of 50% Nb and 50% Tl", "family": "dipole layers between amorphous silica and largely crystalline hafnia", "design": {"dopant": "Nb", "codopant": "Tl", "share": 50}, "added_cations_1e14_per_cm2": {"Nb": 3.63, "Tl": 3.63}, "method": "Learned potentials made this structure. NEP89 quenched the two films, and PET-MAD relaxed them, and then, with every mass set to 25 u, melted the middle of the stack at 5000 K, held it at 3200 K for 4.5 ps, cooled it to 1400 K in 9 ps and then to 100 K, and relaxed it. r²SCAN at 500 eV (PAW, Γ point, dipole correction) then relaxed it for up to 12 steps, towards 0.12 eV/Å. Atoms tagged 0 stayed where the potentials put them, and those tagged 2 moved as one body. The undoped stacks' and crystalline oxides' values were calculated beforehand in the DFT code, with the same PAW files. A threshold shift is the vacuum step of a blank, which is the same stack with a layer of HfO₂, less this stack's.", "check_against_measurements": "This method missed its check: for six elements, differences between mean shifts were 0.32 V off, where 0.25 was allowed and predicting no change gives 0.44. That supports a large change's direction, and not its size. The other quantities are unchecked. No measured shift was compared for Nb. No measured shift was compared for Tl.", "limits": "There is no silicon channel, gate metal or fixed charge, and the layer was put at the interface by hand. The potentials have no explicit long-range electrostatics. PET-MAD's energies favour large dipoles more than r²SCAN's do, so it probably exaggerates differences between layers. The slab's free faces can set its gap. The melt's height is fixed by an assumed volume for each oxide, which the added thickness mostly repeats.", "note": "This is one small glass. Its step scatters from glass to glass by 0.6 to 1.2 V, depending on the layer, so only the mean of many is a prediction. A state's shares are as the DFT code divides it among the atoms, and another division would give other shares.", "zero_of_the_shifts": "The blank only adds HfO₂ to HfO₂, which should shift nothing, yet its vacuum step lies 0.26 ± 0.05 V from that of the stack with no layer, for an unknown cause. So the zero of these shifts is unsure by about that much, and those from the blank were mostly more negative than the measured ones.", "threshold_shift_of_all_cells_V": {"mean": -0.577, "standard_error": 0.077, "cells": 125, "mean_from_the_stack_with_no_layer": -0.313}, "r2SCAN": {"vacuum_step_hafnia_less_silica_eV": -1.604, "slab_gap_eV": 2.961, "highest_filled_state_shares": {"O": 0.55, "Si": 0.02, "Hf": 0.01, "Tl": 0.41, "Nb": 0.02}, "lowest_empty_state_shares": {"O": 0.33, "Si": 0.0, "Hf": 0.05, "Tl": 0.01, "Nb": 0.61}, "threshold_shift_V": -0.085, "largest_force_left_eV_per_angstrom": 0.105, "dopants": {"Nb": {"effective_coordination_number": 4.9, "oxygen_bond_angstrom": 1.932, "share_of_its_oxygens_on_Si": 0.11, "share_of_its_oxygens_on_Hf": 0.67}, "Tl": {"effective_coordination_number": 4.74, "oxygen_bond_angstrom": 2.741, "share_of_its_oxygens_on_Si": 0.33, "share_of_its_oxygens_on_Hf": 0.5}}, "Si_O_Si_bridges": 46, "oxygens_on_one_Si": 4, "O_O_bonds": 0}, "structure_from_the_learned_potentials": {"cell_angstrom": [10.5, 10.5, 29.0], "elements": "O O O O O O O O O Si O O Si Si O Si Si Si O O O O O O O Si O O O O O Si O O O O O O O O O O Si Si Si O Si O O O Si O O O Si Si O O Si Si Si O Si O Si Si O O Si O Si Si O Hf O O O O O O O Hf Hf O O O Hf Hf O Hf O O O Hf Hf O Hf O O O Hf O O O O O O Hf O O O O Hf O O Hf O Hf Hf O O O O Hf O Hf O O O O O Hf O Hf Hf O Hf Hf O Hf O Hf O O Tl Nb O O O O Tl O Nb O O Nb O Tl O Tl O O Nb O", "tags": "10010001001010111010110111011000110111100011001000000010111011111011000022212112122111212112221111111212121121222111112212211211122222122122212211111111111111111111", "positions_angstrom": [[2.468, 2.682, 9.935], [7.977, 2.748, 6.65], [0.426, 9.484, 7.232], [7.11, 7.384, 18.321], [2.584, 2.646, 5.523], [4.185, 0.449, 5.984], [9.515, 9.741, 5.046], [1.588, 5.729, 9.626], [2.039, 4.202, 7.549], [7.746, 1.691, 7.846], [1.357, 0.186, 14.182], [6.371, 1.012, 7.389], [3.276, 1.856, 8.805], [0.568, 9.525, 5.606], [5.896, 4.358, 12.904], [5.082, 4.33, 8.928], [1.55, 5.864, 11.228], [9.56, 9.828, 8.02], [6.316, 10.292, 10.097], [1.297, 8.131, 5.109], [8.476, 6.127, 9.94], [3.941, 0.542, 9.48], [8.597, 4.931, 5.409], [8.696, 8.183, 11.612], [7.53, 2.073, 9.414], [2.409, 2.866, 11.545], [0.085, 3.268, 6.021], [8.176, 5.729, 12.529], [5.043, 4.154, 10.525], [8.351, 9.051, 7.265], [9.152, 0.88, 7.85], [5.559, 10.349, 6.642], [3.851, 2.72, 12.285], [2.749, 9.731, 12.041], [2.138, 6.81, 7.284], [0.172, 9.883, 11.96], [9.682, 9.417, 9.559], [6.307, 2.033, 11.679], [0.032, 6.252, 11.633], [9.245, 4.48, 7.993], [2.243, 1.184, 7.675], [7.773, 6.522, 7.36], [8.967, 6.596, 11.409], [3.552, 8.32, 11.904], [9.147, 3.828, 6.484], [1.614, 5.299, 5.226], [5.305, 3.302, 11.862], [8.038, 7.598, 5.023], [1.598, 0.23, 5.273], [6.657, 4.666, 8.62], [1.607, 3.85, 6.031], [4.051, 5.562, 8.542], [10.165, 6.702, 6.389], [6.602, 9.758, 5.502], [7.111, 1.084, 10.648], [1.216, 6.734, 5.949], [9.786, 4.06, 18.158], [4.32, 8.045, 13.291], [4.923, 9.744, 9.463], [2.69, 1.112, 6.106], [6.963, 5.382, 13.563], [2.584, 7.014, 11.663], [9.344, 9.599, 11.134], [4.388, 8.574, 10.473], [1.496, 0.067, 12.606], [8.066, 5.465, 8.54], [4.461, 2.92, 8.303], [8.398, 0.409, 11.374], [8.619, 6.443, 5.987], [5.19, 9.317, 7.874], [2.451, 5.576, 8.297], [8.099, 9.102, 5.653], [5.58, 3.968, 22.16], [4.11, 7.469, 23.547], [2.815, 2.222, 23.922], [9.559, 9.536, 19.655], [5.257, 9.219, 23.972], [4.545, 7.492, 18.563], [4.292, 10.012, 18.995], [8.11, 3.97, 21.97], [7.513, 4.604, 14.871], [6.697, 5.719, 22.45], [1.446, 2.222, 22.447], [4.179, 2.16, 19.793], [9.409, 5.608, 20.082], [4.338, 3.569, 15.473], [1.447, 9.221, 22.445], [2.833, 4.341, 16.514], [0.008, 2.219, 23.974], [2.935, 0.636, 19.872], [1.398, 0.438, 18.435], [2.816, 9.224, 23.92], [2.814, 5.725, 23.921], [4.11, 0.469, 23.55], [5.681, 5.785, 18.647], [7.036, 2.234, 20.348], [3.24, 3.85, 19.885], [6.794, 2.078, 15.89], [4.257, 5.629, 20.195], [6.95, 5.73, 20.301], [8.357, 7.408, 19.862], [2.86, 7.471, 21.962], [1.844, 7.498, 18.31], [5.255, 5.718, 23.972], [1.84, 4.081, 18.439], [8.065, 5.722, 23.926], [9.414, 2.014, 19.508], [5.825, 9.042, 18.252], [0.33, 3.971, 22.16], [5.642, 6.006, 16.456], [0.331, 7.471, 22.159], [0.009, 9.22, 23.972], [9.361, 7.47, 23.552], [6.941, 9.196, 20.256], [6.993, 4.184, 18.12], [6.113, 3.977, 16.202], [1.592, 2.76, 16.352], [0.413, 5.685, 18.65], [4.109, 3.968, 23.55], [8.11, 0.47, 21.968], [1.05, 5.739, 16.606], [8.067, 2.222, 23.927], [8.112, 7.469, 21.968], [0.536, 2.399, 18.117], [1.671, 5.825, 20.309], [6.698, 2.221, 22.452], [8.238, 10.091, 15.105], [9.855, 7.443, 18.457], [3.244, 6.16, 15.468], [2.86, 0.471, 21.964], [5.582, 0.471, 22.16], [9.363, 0.469, 23.551], [0.332, 0.47, 22.156], [1.446, 5.722, 22.446], [3.071, 7.315, 19.91], [5.257, 2.219, 23.977], [6.698, 9.22, 22.45], [8.099, 0.56, 19.906], [5.584, 7.469, 22.159], [9.36, 3.97, 23.554], [8.066, 9.223, 23.925], [8.29, 3.866, 19.68], [2.858, 3.971, 21.966], [0.008, 5.721, 23.975], [10.349, 4.918, 14.439], [0.606, 9.094, 18.575], [1.64, 2.312, 20.264], [1.83, 4.368, 11.865], [1.867, 9.137, 20.273], [0.782, 7.378, 14.353], [10.005, 1.685, 14.125], [0.539, 8.997, 16.712], [4.792, 7.407, 15.167], [6.307, 6.767, 14.041], [7.281, 0.08, 18.027], [1.66, 7.537, 15.864], [4.285, 4.343, 17.992], [8.44, 7.641, 15.655], [3.209, 8.595, 15.649], [3.33, 0.734, 15.546], [9.672, 1.471, 16.844], [5.711, 8.708, 16.232], [8.011, 0.804, 16.38], [1.486, 1.651, 12.072]]}, "structure_after_r2SCAN": {"cell_angstrom": [10.5, 10.5, 29.0], "elements": "O O O O O O O O O Si O O Si Si O Si Si Si O O O O O O O Si O O O O O Si O O O O O O O O O O Si Si Si O Si O O O Si O O O Si Si O O Si Si Si O Si O Si Si O O Si O Si Si O Hf O O O O O O O Hf Hf O O O Hf Hf O Hf O O O Hf Hf O Hf O O O Hf O O O O O O Hf O O O O Hf O O Hf O Hf Hf O O O O Hf O Hf O O O O O Hf O Hf Hf O Hf Hf O Hf O Hf O O Tl Nb O O O O Tl O Nb O O Nb O Tl O Tl O O Nb O", "tags": "10010001001010111010110111011000110111100011001000000010111011111011000022212112122111212112221111111212121121222111112212211211122222122122212211111111111111111111", "positions_angstrom": [[2.486, 2.718, 9.91], [7.977, 2.748, 6.65], [0.426, 9.484, 7.232], [7.049, 7.583, 18.22], [2.584, 2.646, 5.523], [4.185, 0.449, 5.984], [9.515, 9.741, 5.046], [1.574, 5.738, 9.614], [2.039, 4.202, 7.549], [7.746, 1.691, 7.846], [1.489, 0.255, 14.14], [6.371, 1.012, 7.389], [3.286, 1.873, 8.79], [0.568, 9.525, 5.606], [5.88, 4.368, 12.882], [5.081, 4.33, 8.915], [1.531, 5.886, 11.212], [9.56, 9.828, 8.02], [6.319, 10.295, 10.084], [1.297, 8.131, 5.109], [8.477, 6.151, 9.924], [3.963, 0.572, 9.468], [8.597, 4.931, 5.409], [8.678, 8.212, 11.601], [7.516, 2.085, 9.407], [2.39, 2.896, 11.516], [0.085, 3.268, 6.021], [8.138, 5.773, 12.497], [5.025, 4.143, 10.508], [8.351, 9.051, 7.265], [9.152, 0.88, 7.85], [5.559, 10.349, 6.642], [3.82, 2.736, 12.278], [2.688, 9.769, 11.898], [2.138, 6.81, 7.284], [0.129, 9.92, 12.013], [9.696, 9.438, 9.568], [6.272, 2.028, 11.672], [0.013, 6.279, 11.618], [9.245, 4.48, 7.993], [2.243, 1.184, 7.675], [7.773, 6.522, 7.36], [8.951, 6.631, 11.388], [3.509, 8.367, 11.838], [9.147, 3.828, 6.484], [1.614, 5.299, 5.226], [5.28, 3.303, 11.851], [8.038, 7.598, 5.023], [1.598, 0.23, 5.273], [6.657, 4.666, 8.62], [1.607, 3.85, 6.031], [4.051, 5.562, 8.542], [10.165, 6.702, 6.389], [6.602, 9.758, 5.502], [7.096, 1.096, 10.639], [1.216, 6.734, 5.949], [9.722, 4.261, 18.083], [4.259, 8.184, 13.245], [4.924, 9.76, 9.449], [2.69, 1.112, 6.106], [6.899, 5.456, 13.513], [2.571, 7.033, 11.64], [9.332, 9.633, 11.139], [4.376, 8.583, 10.434], [1.489, 0.111, 12.554], [8.066, 5.465, 8.54], [4.465, 2.928, 8.271], [8.384, 0.434, 11.364], [8.619, 6.443, 5.987], [5.19, 9.317, 7.874], [2.451, 5.576, 8.297], [8.099, 9.102, 5.653], [5.534, 4.184, 22.049], [4.064, 7.684, 23.437], [2.768, 2.437, 23.812], [9.49, 9.763, 19.533], [5.211, 9.434, 23.862], [4.482, 7.666, 18.419], [4.239, 10.114, 19.032], [8.063, 4.186, 21.859], [7.45, 4.743, 14.858], [6.65, 5.934, 22.34], [1.4, 2.437, 22.337], [4.107, 2.363, 19.624], [9.354, 5.829, 19.988], [4.236, 3.706, 15.402], [1.401, 9.436, 22.334], [2.741, 4.523, 16.4], [-0.038, 2.434, 23.863], [2.885, 0.832, 19.768], [1.366, 0.644, 18.325], [2.769, 9.439, 23.809], [2.768, 5.94, 23.811], [4.064, 0.684, 23.439], [5.622, 5.979, 18.558], [6.97, 2.447, 20.239], [3.182, 4.061, 19.767], [6.701, 2.242, 15.774], [4.201, 5.84, 20.088], [6.896, 5.944, 20.201], [8.299, 7.632, 19.757], [2.814, 7.686, 21.852], [1.79, 7.732, 18.207], [5.209, 5.933, 23.862], [1.777, 4.29, 18.331], [8.018, 5.937, 23.816], [9.364, 2.232, 19.471], [5.772, 9.219, 18.149], [0.284, 4.187, 22.05], [5.574, 6.172, 16.348], [0.285, 7.686, 22.049], [-0.038, 9.436, 23.862], [9.315, 7.686, 23.442], [6.896, 9.392, 20.154], [6.916, 4.365, 18.043], [6.004, 4.115, 16.157], [1.458, 2.958, 16.249], [0.349, 5.895, 18.56], [4.063, 4.183, 23.44], [8.064, 0.686, 21.858], [0.956, 5.969, 16.518], [8.02, 2.438, 23.817], [8.066, 7.685, 21.858], [0.47, 2.601, 18.057], [1.629, 6.048, 20.198], [6.651, 2.436, 22.342], [8.225, 10.267, 15.004], [9.805, 7.658, 18.372], [3.166, 6.318, 15.359], [2.814, 0.686, 21.853], [5.536, 0.686, 22.05], [9.317, 0.684, 23.441], [0.285, 0.686, 22.046], [1.399, 5.937, 22.336], [3.026, 7.552, 19.792], [5.211, 2.435, 23.867], [6.652, 9.435, 22.339], [8.034, 0.779, 19.794], [5.538, 7.685, 22.049], [9.314, 4.185, 23.444], [8.02, 9.438, 23.815], [8.233, 4.078, 19.594], [2.811, 4.186, 21.856], [-0.039, 5.936, 23.864], [10.192, 5.07, 14.434], [0.544, 9.308, 18.463], [1.586, 2.527, 20.159], [1.812, 4.394, 11.85], [1.772, 9.344, 20.178], [0.765, 7.612, 14.231], [10.231, 1.834, 14.255], [0.472, 9.217, 16.609], [4.74, 7.546, 15.097], [6.208, 6.845, 13.912], [7.191, 0.278, 17.915], [1.593, 7.738, 15.758], [4.219, 4.55, 17.873], [8.357, 7.849, 15.493], [3.195, 8.744, 15.613], [3.38, 0.873, 15.538], [9.562, 1.632, 16.853], [5.7, 8.877, 16.124], [7.931, 0.98, 16.264], [1.443, 1.686, 12.006]]}, "run_times": ["melt and quench of 2 cells with the learned potential PET-MAD, 64 runs (164 atoms): 2,164 to 11,485 s each on 4 vCPUs (AMD EPYC, Intel Xeon).", "r²SCAN relaxation, 126 runs (164 atoms): 118 to 1,470 s each on 16 vCPUs (AMD EPYC, Intel Xeon).", "HSE06 single point, 4 runs (164 atoms): 446 to 1,003 s each on 16 vCPUs (AMD EPYC, Intel Xeon)."]}